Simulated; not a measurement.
{"formula": "C4H6AgF6N2Sb", "space_group": "P2_1/c", "property": "electric field gradients and quadrupole couplings", "method": {"name": "r²SCAN+rVV10", "program": "dft", "known_error": "In our tests on 74 crystals, 83 quadrupole couplings of various elements lay typically 10% from the measured ones, and within 25% four times in five, though small ones can be far off."}, "notes": ["The gradients are for atoms at rest. Vzz is the tensor's principal value of largest size. A coupling is the size of eQVzz/h, for the isotope's tabulated quadrupole moment Q (Stone, IAEA, INDC(NDS)-0833, 2021). A site's number counts its element's sites in the structure's order.", "Spin–orbit coupling is left out, which can move the gradients at and beside Sb. In our tests it moved some heavy elements' by next to nothing, and Bi's in Bi₂Se₃ by over half.", "Our tests had no ²H, and no ¹⁴N in a molecule. Where water or a CH₃, NH₃ or NH₄ group turns, a measured coupling is an average, and can be far smaller.", "The remaining notes are on the crystal's structure and ground state.", "r²SCAN+rVV10 puts Cu's and Ag's filled d levels too high, so such a compound's gap is typically 0.6 to 1.1 eV too narrow, and can close."], "structure": {"cell": {"a": 7.732, "b": 8.599, "c": 8.9, "beta": 125.74}, "sites": [["Ag", "2a", 0, 0, 0], ["Sb", "2c", 0, 0, 0.5], ["C", "4e", 0.4016, 0.1736, 0.064], ["C", "4e", 0.4529, 0.7275, 0.9418], ["N", "4e", 0.2844, 0.0951, 0.0686], ["H", "4e", 0.316, 0.7054, 0.4111], ["H", "4e", 0.3987, 0.6348, 0.8398], ["H", "4e", 0.465, 0.1779, 0.4196], ["F", "4e", 0.0754, 0.0609, 0.3399], ["F", "4e", 0.1203, 0.6993, 0.026], ["F", "4e", 0.2686, 0.0695, 0.7052]], "relaxed_in": "r²SCAN+rVV10", "starting_structure": "a measured one from the Crystallography Open Database"}, "values": {"sites": {"Ag": {"Vzz_1e21_V_per_m2": -21.3, "asymmetry": 0.22}, "Sb": {"Vzz_1e21_V_per_m2": -1.88, "asymmetry": 0.16, "Vzz_axis": "at 13° to its shortest bond (to F)", "isotope": "121Sb", "quadrupole_coupling_size_MHz": 24.7, "highest_NQR_line_MHz": 7.38}, "C1": {"Vzz_1e21_V_per_m2": -4.29, "asymmetry": 0.04}, "C2": {"Vzz_1e21_V_per_m2": 2.23, "asymmetry": 0.06}, "N": {"Vzz_1e21_V_per_m2": -4.64, "asymmetry": 0.03, "isotope": "14N", "quadrupole_coupling_size_MHz": 2.29, "highest_NQR_line_MHz": 1.74}, "H1": {"Vzz_1e21_V_per_m2": 2.75, "asymmetry": 0.03, "isotope": "2H", "quadrupole_coupling_size_MHz": 0.19, "highest_NQR_line_MHz": 0.144}, "H2": {"Vzz_1e21_V_per_m2": 2.76, "asymmetry": 0.04, "isotope": "2H", "quadrupole_coupling_size_MHz": 0.19, "highest_NQR_line_MHz": 0.145}, "H3": {"Vzz_1e21_V_per_m2": 2.75, "asymmetry": 0.04, "isotope": "2H", "quadrupole_coupling_size_MHz": 0.19, "highest_NQR_line_MHz": 0.144}, "F1": {"Vzz_1e21_V_per_m2": 15.3, "asymmetry": 0.01}, "F2": {"Vzz_1e21_V_per_m2": 15.3, "asymmetry": 0.02}, "F3": {"Vzz_1e21_V_per_m2": 15.4, "asymmetry": 0.01}}}, "ground_state": {"method": "r²SCAN+rVV10", "program": "dft", "energy_above_hull_meV_per_atom": 222, "magnetic_order": "none"}, "notes_on_the_results": {"notes": ["By Löwdin's projections, Sb's p orbital along the axis of Vzz holds 0.49 electrons, and the two across it 0.49 each on average. These counts move charge from anions to cations, so they compare only between sites with like neighbours, and to about 0.03 electron. In our tests an imbalance of under 0.2 electron followed the gradient poorly.", "The remaining notes are on the crystal's structure and ground state.", "Its volume ends 7% smaller than in the measured structure from which it began. The calculation leaves out thermal and zero-point expansion."]}, "run_times": {"this_property": ["r²SCAN+rVV10 single point with electric field gradients (40 atoms, 90 k-points): 12 s on 16 vCPUs (AMD EPYC).", "r²SCAN+rVV10 single point (40 atoms, 90 k-points): 28 s on 16 vCPUs (Intel Xeon).", "Together these used 11 vCPU-minutes."]}}